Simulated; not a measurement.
{"material": "amorphous SiO₂/largely crystalline HfO₂ with an oxide layer of Pr, at 3.6×10¹⁴ cations/cm²", "family": "thinner and thicker dipole layers between amorphous silica and largely crystalline hafnia", "design": {"dopant": "Pr", "codopant": null, "share": 50, "cations": 4}, "added_cations_1e14_per_cm2": {"Pr": 3.63}, "method": "Learned potentials made this structure. NEP89 quenched the two films, and PET-MAD relaxed them, and then, with every mass set to 25 u, melted the middle of the stack at 5000 K, held it at 3200 K for 4.5 ps, cooled it to 1400 K in 9 ps and then to 100 K, and relaxed it. r²SCAN in our DFT code at 500 eV (PAW, Γ point, dipole correction) then relaxed it for up to 12 steps, towards 0.12 eV/Å. Atoms tagged 0 stayed where the potentials put them, and those tagged 2 moved as one body. The undoped stacks' and crystalline oxides' values were calculated beforehand in our DFT code, with the same PAW files. A threshold shift is the vacuum step of a blank, which is the same stack with a layer of HfO₂, less this stack's. The learned potential is poor for open 4f shells, so it melted La in place of Pr, and only the DFT relaxation tells the two apart. There Pr is trivalent, with its 4f electrons held in the core, so their levels are left out of the gap. The blank's layer has as many cations as this one. What HSE06 adds to the blank is taken from a blank with eight. No cell was tested for whether bonds still join the silica to the hafnia.", "check_against_measurements": "At this dose the method failed its check. With La, Al and Y, mean shifts from the blank were 0.165 V off, where predicting no shift gives 0.166, though the three came out in the measured order. From the stack with no layer, which wasn't the check's zero, they were 0.05 V off. The measured values were interpolated or scaled from other doses, and the other elements and quantities are unchecked at this one. No measured shift was compared for Pr.", "limits": "There is no silicon channel, gate metal or fixed charge, and the layer was put at the interface by hand. The potentials have no explicit long-range electrostatics. PET-MAD's energies favour large dipoles more than r²SCAN's do, so it probably exaggerates differences between layers. The slab's free faces can set its gap. The melt's height is fixed by an assumed volume for each oxide, which the added thickness mostly repeats.", "note": "This is one small glass. Its step scatters from glass to glass by 0.6 to 1.2 V, depending on the layer, so only the mean of many is a prediction. A state's shares are as our DFT code divides it among the atoms, and another division would give other shares.", "caution": "Some of these results are doubtful; see the notes after them.", "zero_of_the_shifts": "The blank only adds HfO₂ to HfO₂, which should shift nothing, yet its vacuum step lies 0.21 ± 0.05 V from that of the stack with no layer, for an unknown cause. So the zero of these shifts is unsure by about that much, and those from the blank were mostly more negative than the measured ones.", "threshold_shift_of_all_cells_V": {"mean": -0.309, "standard_error": 0.072, "cells": 127, "mean_from_the_stack_with_no_layer": -0.095}, "r2SCAN": {"vacuum_step_hafnia_less_silica_eV": -0.116, "slab_gap_eV": 3.884, "highest_filled_state_shares": {"O": 0.95, "Si": 0.0, "Hf": 0.05, "Pr": 0.0}, "lowest_empty_state_shares": {"O": 0.67, "Si": 0.25, "Hf": 0.03, "Pr": 0.05}, "threshold_shift_V": -1.265, "largest_force_left_eV_per_angstrom": 0.112, "dopants": {"Pr": {"effective_coordination_number": 5.24, "oxygen_bond_angstrom": 2.406, "share_of_its_oxygens_on_Si": 0.42, "share_of_its_oxygens_on_Hf": 0.74}}, "Si_O_Si_bridges": 43, "oxygens_on_one_Si": 10, "O_O_bonds": 0}, "structure_from_the_learned_potentials": {"cell_angstrom": [10.5, 10.5, 28.0], "elements": "O O Si O O O O O O O Si O O O Si Si O O Si Si O O Si Si O O Si O Si Si O Si Si Si Si Si O Si Si O Si O Si O O O O O Si O O O O O O Si O O O O O O O Si O O Si O O O O O Hf O O Hf O O O O O Hf Hf Hf O Hf O O O O Hf O O O Hf O O Hf Hf O O O O O O O Hf O O O Hf Hf Hf O O O O O O O O Hf O O O Hf Hf Hf O Hf O Hf O O Hf O O O O Hf Hf Hf O O O Pr O O Pr Pr O O Pr O", "tags": "0101110100101101000010010111110001110000000001010000111101111101111110002112122122111122222122111122112112122111211221212211211212222112112212211111111111", "positions_angstrom": [[8.918, 8.432, 8.32], [5.208, 9.178, 12.214], [9.775, 1.052, 7.086], [8.031, 10.135, 10.125], [10.267, 6.404, 12.712], [5.465, 0.716, 10.828], [4.837, 8.443, 7.918], [8.625, 6.643, 15.282], [6.283, 1.078, 8.534], [0.777, 1.049, 6.499], [6.21, 9.774, 13.43], [5.702, 6.305, 5.489], [0.411, 9.631, 9.707], [4.95, 6.686, 9.917], [7.134, 6.383, 6.362], [2.744, 7.373, 15.255], [3.78, 4.45, 5.234], [2.109, 9.531, 5.374], [1.842, 8.138, 6.215], [5.511, 2.351, 7.888], [7.111, 0.534, 13.026], [2.535, 3.349, 7.188], [4.111, 5.93, 5.885], [7.914, 3.87, 10.342], [6.579, 3.515, 7.665], [0.815, 8.87, 12.389], [0.687, 0.77, 9.729], [1.629, 6.684, 10.902], [0.367, 7.476, 11.603], [9.301, 9.117, 9.721], [4.159, 5.885, 7.509], [8.142, 3.76, 7.387], [2.794, 3.078, 8.757], [1.368, 10.45, 12.434], [2.313, 5.165, 11.03], [10.216, 4.739, 12.506], [8.94, 2.442, 6.787], [2.239, 0.499, 6.072], [9.228, 8.556, 6.729], [8.087, 7.658, 5.96], [5.133, 6.892, 8.352], [8.111, 5.044, 6.362], [3.501, 2.99, 5.924], [4.367, 2.756, 8.957], [4.866, 2.257, 6.414], [0.643, 0.948, 11.359], [2.849, 6.98, 5.566], [6.474, 4.604, 10.58], [3.508, 9.333, 8.247], [3.264, 0.193, 7.353], [6.653, 6.576, 7.904], [2.259, 8.384, 7.784], [9.528, 7.88, 10.766], [1.243, 4.378, 11.994], [9.085, 1.69, 15.575], [4.335, 10.118, 11.238], [0.204, 7.961, 6.272], [2.316, 4.368, 9.61], [7.628, 2.256, 10.556], [3.866, 5.093, 11.569], [7.176, 8.596, 13.969], [3.029, 0.067, 12.213], [8.663, 4.085, 8.898], [6.904, 0.865, 10.056], [3.579, 9.64, 9.857], [6.046, 6.526, 12.323], [5.373, 5.71, 11.155], [1.889, 1.758, 9.253], [9.89, 3.898, 13.82], [9.102, 10.183, 6.477], [2.8, 1.732, 5.141], [9.939, 0.973, 8.706], [10.354, 7.95, 22.432], [5.314, 2.563, 18.283], [6.811, 4.955, 17.116], [6.853, 2.702, 22.435], [1.327, 5.001, 19.182], [1.606, 3.996, 22.806], [3.354, 1.227, 21.045], [5.077, 10.451, 19.091], [10.352, 9.202, 20.849], [3.354, 2.701, 22.432], [5.341, 1.137, 17.011], [0.098, 9.016, 18.768], [8.376, 2.565, 18.568], [6.853, 6.561, 14.17], [8.604, 1.557, 22.859], [3.354, 6.478, 21.047], [6.855, 6.477, 21.046], [8.602, 9.246, 22.807], [8.604, 5.365, 21.334], [7.04, 0.08, 17.223], [10.355, 6.48, 21.043], [1.603, 1.555, 22.857], [9.011, 0.998, 17.416], [5.566, 6.642, 15.593], [3.557, 0.045, 16.843], [10.227, 3.732, 18.772], [3.354, 7.951, 22.434], [5.103, 1.555, 22.858], [1.633, 10.311, 19.169], [1.205, 6.857, 15.673], [10.353, 1.228, 21.046], [3.316, 6.231, 14.32], [5.067, 10.282, 14.533], [5.104, 6.805, 22.859], [3.175, 0.219, 14.831], [6.853, 9.201, 20.85], [10.353, 3.952, 20.852], [8.708, 10.083, 19.147], [6.746, 9.199, 18.759], [6.696, 3.828, 18.781], [6.855, 7.95, 22.434], [1.832, 7.816, 18.831], [10.244, 9.89, 16.942], [5.1, 3.996, 22.807], [8.6, 3.997, 22.809], [2.954, 2.216, 15.078], [6.854, 1.228, 21.047], [5.863, 2.301, 15.543], [8.606, 6.805, 22.859], [5.104, 0.115, 21.334], [10.098, 7.341, 17.738], [0.266, 2.118, 17.697], [3.353, 3.951, 20.849], [5.103, 6.411, 17.553], [8.574, 6.092, 17.236], [1.602, 0.116, 21.331], [5.333, 5.293, 19.232], [5.103, 5.366, 21.334], [5.103, 9.245, 22.807], [8.602, 0.116, 21.334], [6.853, 3.95, 20.851], [7.285, 7.535, 17.833], [3.339, 9.263, 18.563], [1.602, 9.246, 22.805], [3.354, 7.697, 16.798], [10.362, 4.774, 17.022], [3.354, 9.2, 20.849], [10.354, 2.701, 22.435], [1.643, 6.193, 17.626], [1.603, 5.366, 21.334], [1.602, 6.805, 22.859], [8.63, 5.102, 19.142], [3.421, 5.223, 17.098], [0.67, 2.795, 15.436], [2.391, 8.848, 14.673], [6.53, 4.542, 14.02], [7.619, 2.529, 13.95], [10.15, 8.447, 15.048], [9.014, 4.358, 11.447], [4.975, 8.024, 18.753], [4.433, 4.283, 15.042], [1.154, 0.501, 13.931]]}, "structure_after_r2SCAN": {"cell_angstrom": [10.5, 10.5, 28.0], "elements": "O O Si O O O O O O O Si O O O Si Si O O Si Si O O Si Si O O Si O Si Si O Si Si Si Si Si O Si Si O Si O Si O O O O O Si O O O O O O Si O O O O O O O Si O O Si O O O O O Hf O O Hf O O O O O Hf Hf Hf O Hf O O O O Hf O O O Hf O O Hf Hf O O O O O O O Hf O O O Hf Hf Hf O O O O O O O O Hf O O O Hf Hf Hf O Hf O Hf O O Hf O O O O Hf Hf Hf O O O Pr O O Pr Pr O O Pr O", "tags": "0101110100101101000010010111110001110000000001010000111101111101111110002112122122111122222122111122112112122111211221212211211212222112112212211111111111", "positions_angstrom": [[8.918, 8.432, 8.32], [5.261, 9.004, 12.072], [9.775, 1.052, 7.086], [8.029, 10.107, 10.106], [10.293, 6.298, 12.68], [5.451, 0.671, 10.827], [4.837, 8.443, 7.918], [8.813, 6.286, 15.152], [6.283, 1.078, 8.534], [0.777, 1.049, 6.499], [6.282, 9.497, 13.325], [5.702, 6.305, 5.489], [0.4, 9.615, 9.694], [4.952, 6.673, 9.91], [7.134, 6.383, 6.362], [2.998, 7.044, 15.14], [3.78, 4.45, 5.234], [2.109, 9.531, 5.374], [1.842, 8.138, 6.215], [5.511, 2.351, 7.888], [7.164, 0.268, 12.913], [2.535, 3.349, 7.188], [4.111, 5.93, 5.885], [7.911, 3.833, 10.335], [6.579, 3.515, 7.665], [0.834, 8.754, 12.366], [0.688, 0.752, 9.741], [1.638, 6.632, 10.862], [0.367, 7.387, 11.567], [9.298, 9.09, 9.73], [4.159, 5.885, 7.509], [8.142, 3.76, 7.387], [2.794, 3.078, 8.757], [1.41, 10.318, 12.435], [2.324, 5.122, 10.989], [10.248, 4.621, 12.477], [8.94, 2.442, 6.787], [2.239, 0.499, 6.072], [9.228, 8.556, 6.729], [8.087, 7.658, 5.96], [5.133, 6.892, 8.352], [8.111, 5.044, 6.362], [3.501, 2.99, 5.924], [4.367, 2.756, 8.957], [4.866, 2.257, 6.414], [0.692, 0.864, 11.389], [2.849, 6.98, 5.566], [6.457, 4.539, 10.472], [3.508, 9.333, 8.247], [3.264, 0.193, 7.353], [6.653, 6.576, 7.904], [2.259, 8.384, 7.784], [9.534, 7.827, 10.746], [1.265, 4.3, 11.931], [9.242, 1.342, 15.461], [4.363, 10.023, 11.219], [0.204, 7.961, 6.272], [2.284, 4.378, 9.546], [7.638, 2.216, 10.568], [3.88, 5.002, 11.474], [7.207, 8.296, 13.868], [3.072, -0.088, 12.227], [8.663, 4.085, 8.898], [6.898, 0.831, 10.065], [3.558, 9.622, 9.845], [6.108, 6.387, 12.264], [5.38, 5.634, 11.1], [1.887, 1.755, 9.27], [9.966, 3.697, 13.744], [9.102, 10.183, 6.477], [2.8, 1.732, 5.141], [9.939, 0.973, 8.706], [10.633, 7.425, 22.29], [5.649, 2.049, 18.185], [7.117, 4.455, 16.962], [7.133, 2.177, 22.292], [1.604, 4.505, 19.032], [1.886, 3.47, 22.664], [3.633, 0.702, 20.903], [5.35, 9.965, 18.935], [10.631, 8.676, 20.706], [3.633, 2.176, 22.29], [5.601, 0.685, 16.863], [0.363, 8.555, 18.634], [8.676, 2.075, 18.475], [7.033, 6.247, 14.054], [8.883, 1.031, 22.717], [3.633, 5.953, 20.905], [7.134, 5.952, 20.904], [8.882, 8.72, 22.664], [8.883, 4.84, 21.192], [7.302, -0.376, 17.062], [10.634, 5.954, 20.901], [1.882, 1.029, 22.715], [9.269, 0.554, 17.264], [5.821, 6.172, 15.518], [3.753, -0.299, 16.76], [10.503, 3.256, 18.634], [3.633, 7.426, 22.292], [5.383, 1.03, 22.716], [1.896, 9.827, 19.026], [1.502, 6.406, 15.55], [10.632, 0.703, 20.904], [3.603, 5.969, 14.153], [5.154, 9.981, 14.454], [5.384, 6.28, 22.716], [3.272, -0.071, 14.8], [7.132, 8.675, 20.708], [10.632, 3.427, 20.71], [8.976, 9.606, 19.004], [7.016, 8.74, 18.62], [7.004, 3.343, 18.64], [7.134, 7.425, 22.291], [2.094, 7.343, 18.681], [10.499, 9.459, 16.806], [5.379, 3.471, 22.665], [8.88, 3.472, 22.666], [3.097, 1.95, 14.932], [7.133, 0.703, 20.905], [6.041, 1.953, 15.432], [8.885, 6.279, 22.717], [5.383, -0.41, 21.192], [10.355, 6.897, 17.574], [0.528, 1.678, 17.505], [3.633, 3.426, 20.707], [5.392, 5.959, 17.471], [8.824, 5.639, 17.08], [1.882, -0.41, 21.189], [5.622, 4.784, 19.087], [5.383, 4.84, 21.192], [5.382, 8.72, 22.665], [8.882, -0.409, 21.192], [7.133, 3.425, 20.709], [7.532, 7.052, 17.722], [3.609, 8.8, 18.417], [1.881, 8.72, 22.663], [3.649, 7.357, 16.653], [10.625, 4.332, 16.87], [3.633, 8.674, 20.707], [10.633, 2.176, 22.292], [1.89, 5.729, 17.502], [1.882, 4.84, 21.192], [1.882, 6.28, 22.717], [8.915, 4.623, 18.99], [3.678, 4.823, 16.961], [0.806, 2.485, 15.297], [2.501, 8.52, 14.607], [6.66, 4.234, 13.766], [7.768, 2.22, 13.889], [10.45, 8.005, 14.989], [9.019, 4.323, 11.427], [5.246, 7.554, 18.654], [4.628, 3.942, 14.908], [1.216, 0.263, 13.964]]}, "notes_on_the_results": {"known_limit": "Where our DFT code holds a lanthanide's 4f shell in the core, it uses pslibrary's PAW files with an added f projector. That projector was set by agreement with VASP, so a repeat in VASP isn't wholly independent. "}, "run_times": ["melt and quench of 2 cells with the learned potential PET-MAD, 64 runs (154 atoms): 2,975 to 7,373 s each on 4 vCPUs (AMD EPYC, Intel Xeon).", "r²SCAN relaxation in our DFT code, 128 runs (154 atoms): 126 to 710 s each on 16 vCPUs (AMD EPYC, Intel Xeon).", "HSE06 single point in our DFT code, 4 runs (154 atoms): 412 to 942 s each on 16 vCPUs (AMD EPYC, Intel Xeon)."]}